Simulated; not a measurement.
{"formula": "La2Ni4IrGe3", "space_group": "P-4m2", "property": "orbital make-up of the electronic states", "method": {"name": "r²SCAN, with Löwdin's projections of the states", "program": "our DFT code", "known_error": "In our tests on 61 crystals, our DFT code and VASP agreed within 0.05 eV on a centre and 1 point on a share nine times in ten, but another choice of orbitals often changes a share by 10 to 60% of itself, and typically moves a centre by 0.1 eV, or by 0.3 for an early metal's d and 0.7 for a metal's p."}, "notes": ["Our DFT code projects the states on free atoms' orbitals, made orthogonal by Löwdin's method, and our own script averages over energy, so counts and shares are approximate.", "A shell's centre is the mean energy of the middle 80% of its filled states, over all its element's atoms, and its marks are the means around their 10% and 90% points. Its count includes its share of the bonds, so a formally empty shell has one too.", "Energies are from the Fermi level, and states are counted down to −12 eV, or −17 for La 5d, Ge 4s and Ge 4p. A shell may have gaps between its marks, so its centre is a mean and needn't be a level. Weight in a distant band can pull a mark far out, and the centre too.", "Densities of states are of both spins, and are converged to about 5%, except beside narrow peaks and in dips. Those at the Fermi level are averaged over about 0.1 eV, so beside a steep edge they take in its tail.", "The rest of the states lies in shells that aren't named, such as most elements' outer s, or in no orbital, as between the atoms. Most metals' empty p shells aren't projected on, so their neighbours' counts and shares take in part of that weight.", "The d shell of La is wide enough to take in part of the neighbours' states, so its weight in the filled states and at the Fermi level can be too high.", "The f shell of La is empty in the free atom, so its count is mixed in from other states, and its weight in the filled states and at the Fermi level depends much on the projection.", "These states are calculated without spin–orbit coupling, which would split Ir 5d."], "caution": "The crystal's structure or ground state is in some doubt; see the notes after the results.", "values": {"filled_shells": {"La 5d": {"electrons_per_atom": 2.3, "centre_eV": -2.86, "lower_mark_eV": -7.8, "upper_mark_eV": -0.4}, "La 4f": {"electrons_per_atom": 0.2, "centre_eV": -2.0, "lower_mark_eV": -4.8, "upper_mark_eV": -0.3}, "Ni 3d": {"electrons_per_atom": 8.8, "centre_eV": -2.06, "lower_mark_eV": -3.5, "upper_mark_eV": -0.8}, "Ir 5d": {"electrons_per_atom": 8.0, "centre_eV": -2.88, "lower_mark_eV": -4.6, "upper_mark_eV": -0.5}, "Ge 4s": {"electrons_per_atom": 1.4, "centre_eV": -9.08, "lower_mark_eV": -10.1, "upper_mark_eV": -4.9}, "Ge 4p": {"electrons_per_atom": 3.1, "centre_eV": -3.31, "lower_mark_eV": -5.9, "upper_mark_eV": -0.8}}, "states_at_the_fermi_level_per_eV_per_atom": 0.82, "mean_states_per_eV_per_atom_in_ranges_from_the_fermi_level": {"−1.5 to 0 eV": 1.0, "−0.3 to 0 eV": 0.87, "0 to 0.3 eV": 0.76, "0 to 1.5 eV": 0.55}, "shares_at_the_fermi_level_percent": {"Ni 3d": 43, "Ir 5d": 17, "Ge 4p": 16, "La 5d": 14, "La 4f": 2, "Ge 4s": 2, "the rest": 6}, "states_at_the_fermi_level_per_eV_per_atom_of_its_element": {"La 5d": 0.58, "La 4f": 0.082, "Ni 3d": 0.87, "Ir 5d": 1.42, "Ge 4s": 0.05, "Ge 4p": 0.43}}, "structure": {"cell": {"a": 4.154, "c": 9.881}, "sites": [["La", "2g", 0, 0.5, 0.2511], ["Ni", "1a", 0, 0, 0], ["Ni", "1b", 0.5, 0.5, 0], ["Ni", "2g", 0, 0.5, 0.6321], ["Ir", "1c", 0.5, 0.5, 0.5], ["Ge", "1d", 0, 0, 0.5], ["Ge", "2g", 0, 0.5, 0.8789]], "relaxed_in": "r²SCAN", "starting_structure": "a calculated one from the Alexandria database"}, "ground_state": {"method": "r²SCAN", "program": "our DFT code", "energy_above_hull_meV_per_atom": 78, "magnetic_order": "ferromagnetic", "kind_of_order_is_decided_in_this_method": false}, "notes_on_the_results": {"notes": ["Within 1.5 eV of the Fermi level the density of states, per eV and atom and averaged over about 0.1 eV, is highest (1.91) at the lower end of that range. Within 1.5 eV of the Fermi level it is lowest (0.38) at +0.85 eV.", "The remaining notes are on the crystal's structure and ground state.", "The magnetic order is undecided, since the lowest states are too close to rank with confidence. DFT often gives a metal weak moments that the real one lacks, so this one's may not be real."]}, "run_times": {"this_property": ["Our DFT code, r²SCAN single point with density of states, 2 runs (10 atoms, 1,792-point k-mesh for the density of states, spin-polarised): 86 s (324 k-points) and 2.2 min (1,014 k-points) on 16 vCPUs (AMD EPYC)."]}}